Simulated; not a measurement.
{"formula": "InGa2MoO6", "space_group": "C2/c", "property": "Raman spectrum", "method": {"name": "harmonic modes at Γ, from force constants by displacements in r²SCAN+U", "program": "The DFT code, with our own scripts for the modes and their symmetries", "known_error": "In our tests on 11 magnets with a gap, ten of them with a U, half of 62 measured Raman lines were met within 1.2%, and nine in ten within 3.8%."}, "notes": ["Only a few kinds of bond are examined in naming a mode's motion, so it may also stretch others.", "Scattering by magnons is left out.", "The remaining notes are on the crystal's structure and ground state.", "The gap in r²SCAN+U may be too narrow, but a U on Mo or W can also open a gap in a crystal that is really a metal.", "r²SCAN+U can choose the wrong magnetic order, or give one to a crystal that really has none."], "values": {"lines_allowed_by_symmetry": 30, "strongest_line_cm-1": null, "strongest_line_percent_of_area": null, "strongest_line_efficiency_1e-9_per_cm_per_sr": null, "total_efficiency_1e-9_per_cm_per_sr": null, "lines": [{"frequency_cm-1": 79, "symmetry": "Bg", "kinetic_energy_and_motion": "In 50%, Ga 30%"}, {"frequency_cm-1": 117, "symmetry": "Bg", "kinetic_energy_and_motion": "In 36%, Ga 31%, Mo 21%"}, {"frequency_cm-1": 125, "symmetry": "Ag", "kinetic_energy_and_motion": "Ga 76%, O 18%"}, {"frequency_cm-1": 141, "symmetry": "Ag", "kinetic_energy_and_motion": "In 56%, Ga 26%"}, {"frequency_cm-1": 147, "symmetry": "Ag", "kinetic_energy_and_motion": "Ga 47%, Mo 34%, O 16%"}, {"frequency_cm-1": 159, "symmetry": "Bg", "kinetic_energy_and_motion": "O 40%, Ga 25%, Mo 21%"}, {"frequency_cm-1": 162, "symmetry": "Bg", "kinetic_energy_and_motion": "Mo 53%, In 30%"}, {"frequency_cm-1": 180, "symmetry": "Bg", "kinetic_energy_and_motion": "Ga 57%, Mo 22%"}, {"frequency_cm-1": 235, "symmetry": "Ag", "kinetic_energy_and_motion": "O 48%, Ga 28%, In 23%"}, {"frequency_cm-1": 243, "symmetry": "Bg", "kinetic_energy_and_motion": "Ga 42%, In 37%"}, {"frequency_cm-1": 256, "symmetry": "Ag", "kinetic_energy_and_motion": "Mo 40%, Ga 36%, O 22%"}, {"frequency_cm-1": 280, "symmetry": "Bg", "kinetic_energy_and_motion": "O 92%"}, {"frequency_cm-1": 293, "symmetry": "Ag", "kinetic_energy_and_motion": "O 46%, Ga 40%"}, {"frequency_cm-1": 309, "symmetry": "Bg", "kinetic_energy_and_motion": "Ga 44%, Mo 26%, O 21%"}, {"frequency_cm-1": 351, "symmetry": "Bg", "kinetic_energy_and_motion": "O 56%, Mo 22%, Ga 16%"}, {"frequency_cm-1": 366, "symmetry": "Ag", "kinetic_energy_and_motion": "O 92%"}, {"frequency_cm-1": 384, "symmetry": "Ag", "kinetic_energy_and_motion": "O 93%"}, {"frequency_cm-1": 401, "symmetry": "Bg", "kinetic_energy_and_motion": "O 85%"}, {"frequency_cm-1": 427, "symmetry": "Ag", "kinetic_energy_and_motion": "O 88%"}, {"frequency_cm-1": 441, "symmetry": "Bg", "kinetic_energy_and_motion": "O 89%"}, {"frequency_cm-1": 472, "symmetry": "Bg", "kinetic_energy_and_motion": "O 89%"}, {"frequency_cm-1": 521, "symmetry": "Ag", "kinetic_energy_and_motion": "O 92%"}, {"frequency_cm-1": 553, "symmetry": "Bg", "kinetic_energy_and_motion": "O 88%; stretches Ga–O"}, {"frequency_cm-1": 563, "symmetry": "Ag", "kinetic_energy_and_motion": "O 94%"}, {"frequency_cm-1": 600, "symmetry": "Bg", "kinetic_energy_and_motion": "O 93%; stretches Ga–O"}, {"frequency_cm-1": 636, "symmetry": "Ag", "kinetic_energy_and_motion": "O 91%; stretches Ga–O"}, {"frequency_cm-1": 637, "symmetry": "Ag", "kinetic_energy_and_motion": "O 91%; stretches Ga–O"}, {"frequency_cm-1": 656, "symmetry": "Bg", "kinetic_energy_and_motion": "O 88%; stretches Ga–O"}, {"frequency_cm-1": 706, "symmetry": "Bg", "kinetic_energy_and_motion": "O 97%; stretches Ga–O"}, {"frequency_cm-1": 727, "symmetry": "Ag", "kinetic_energy_and_motion": "O 95%; stretches Ga–O"}], "optical_modes_by_where_symmetry_allows_them": {"Raman": "14Ag + 16Bg", "infrared": "13Au + 14Bu"}}, "structure": {"cell": {"a": 9.703, "b": 9.253, "c": 5.492, "beta": 99.87}, "sites": [["In", "4e", 0, 0.0945, 0.25], ["Ga", "8f", 0.1888, 0.4103, 0.3001], ["Mo", "4e", 0, 0.7248, 0.25], ["O", "8f", 0.1147, 0.093, 0.6302], ["O", "8f", 0.1163, 0.258, 0.1121], ["O", "8f", 0.1373, 0.4258, 0.6109]], "relaxed_in": "r²SCAN+U (U = 2.7 eV on Mo)", "starting_structure": "a calculated one from the Alexandria database"}, "ground_state": {"method": "r²SCAN+U", "program": "dft", "energy_above_hull_meV_per_atom": 17, "magnetic_order": "antiferromagnetic"}, "notes_on_the_results": {"notes": ["The lines' areas aren't calculated. The DFT code gives a magnet's only in a GGA, and in PBEsol without a U this one has no gap, or almost none.", "A separate calculation of its harmonic spectrum, by frozen waves, found no imaginary mode at its own wavevectors."]}, "run_times": {"this_property": ["r²SCAN+U finite-difference Γ-point phonons with their ground state (20 atoms, 64 k-points, spin-polarised): 14 min on 16 vCPUs (Intel Xeon).", "PBEsol single point (20 atoms, 40 k-points, spin-polarised): 9 s on 4 vCPUs (AMD EPYC).", "Together these used 3.7 vCPU-hours."]}}